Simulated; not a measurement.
{"material": "amorphous Ta₀.₉Ge₀.₁O₂.₄₅ on Si", "family": "amorphous insulators on silicon, germanium and other cubic channels", "design": {"channel": "Si", "host": "Ta", "guest": "Ge", "share": 0.1, "nitrogen": 0}, "what": "one periodic stack of amorphous Ta₀.₉Ge₀.₁O₂.₄₅ and Si(001), with two interfaces", "formula": "Ta28Ge3O92Si88", "method": "A stack is periodic, with two abrupt interfaces on Si(001), and has no native oxide, interlayer, hydrogen or fixed charge. The insulator has just enough extra anions to take the electrons of the faces' cut bonds. The insulator was melted and quenched between the faces by the learned potential PET-MAD, with every mass set to 25 u, under restraints that keep the channel whole, its back bonds free of anions, the anions apart and the film unpolarised. Then r²SCAN relaxed it for up to about eight steps at one k-point, with the channel's inner planes held, and lined up the two sides by the potentials at their atoms. The insulator's edges are medians over 6 cells of the glass alone, which PET-MAD quenched and r²SCAN relaxed. They are from PBE0 with 1/ε∞ of exact exchange, in one snapshot of PET-MAD's zero-point and 300 K vibrations. The channel's edges are HSE06's at r²SCAN's lattice, with the valence edge raised as spin–orbit coupling raises r²SCAN's. The code is our DFT code, but for the channel's lattice and spin–orbit shift and the glass's ε∞, which are VASP's.", "check_against_measurements": {"summary": "This method failed its check, against internal photoemission from one group on 12 channels and photoemission from seven groups on silicon. Between channels, a change in the insulator's conduction edge over the channel's valence edge was 0.68 eV off (root mean square), where 0.5 was allowed and predicting no change gives 0.70. A change of insulator was 0.69 eV off for electrons, against 0.64, and 0.87 for holes, against 0.92. Without silica, both were about twice as far off as predicting no change. Against internal photoemission, the conduction edges of insulators other than silica lay 0.5 eV too low on silicon, on average, and 0.5 eV too high on germanium. Barriers for holes were 0.7 eV too high on average, and Al₂O₃'s and HfO₂'s on silicon 0.9 to 2.3 eV too high. Nine of the alloy channels weren't compared, SiGe among them. The channel's gap, which the barrier for electrons subtracts, is unchecked, as are the density, the permittivity and the bonds.", "properties": {}}, "caveats": ["The potential feels no long-range field, and it sets where the ions near the interface end up, and so the interface's dipole. Melting eight pairs again in r²SCAN moved their mean barriers by up to 0.7 eV, and the standard errors leave that out.", "A stack has a gap if r²SCAN gives it over 0.3 eV at its one k-point. The others are averaged in, and the mean is unsound if they are the majority.", "By our own rule, a cell is partly crystallised if its cations' strongest Bragg peak is over half a perfect crystal's. Glassy ones have 0.15 to 0.4 of it, and some lie between.", "The hybrid's gaps of these glasses can miss those of real films by about 2 eV either way. Silica's is 9.9 eV against a measured 8.9 (Afanas'ev and Stesmans, 2000)."], "against_photoemission": "This very pair wasn't compared. In the check's Ta₂O₅ on Si, the barrier for holes is 0.53 eV above one group's measured value. This design may miss by another amount.", "this_stack": {"electron_barrier_ev": null, "hole_barrier_ev": null, "r2scan_gap_at_one_k_point_ev": 0.009}, "mean_of_all_stacks": {"electron_barrier_ev": null, "hole_barrier_ev": null, "percent_with_a_gap": 10.0}, "partly_crystallised": false, "strongest_bragg_peak_of_the_cations": 0.436, "mean_atom_of_the_channel_faces": {"bonds_to_insulator_anions": 2.125, "bonds_to_insulator_cations": 0.0, "bonds_along_the_face": 0.0, "share_with_under_four_bonds": 0.0}, "largest_force_left_ev_angstrom": 0.104, "quench_ps": 13.8, "structure_from_learned_potential": {"lattice_angstrom": [[10.88, 0.0, 0.0], [0.0, 10.88, 0.0], [0.0, 0.0, 32.013]], "sites_fractional": [["Si", 0.9776, 0.9613, 0.4266], ["Si", 0.2654, 0.2778, 0.4275], ["Si", 0.9741, 0.4797, 0.4191], ["Si", 0.2963, 0.7536, 0.4304], ["Si", 0.4838, 0.9744, 0.4209], ["Si", 0.8201, 0.252, 0.4454], ["Si", 0.4957, 0.4571, 0.4276], ["Si", 0.7615, 0.7675, 0.4246], ["Si", 0.1252, 0.3739, 0.3814], ["Si", 0.3676, 0.1243, 0.3854], ["Si", 0.1315, 0.8572, 0.388], ["Si", 0.3913, 0.6122, 0.3849], ["Si", 0.6193, 0.368, 0.3777], ["Si", 0.8781, 0.1231, 0.3874], ["Si", 0.6263, 0.8722, 0.3798], ["Si", 0.8695, 0.6277, 0.3813], ["Si", 0.9999, 0.2452, 0.3409], ["Si", 0.2442, 0.9959, 0.3427], ["Si", 0.0021, 0.7485, 0.3407], ["Si", 0.252, 0.5025, 0.3409], ["Si", 0.4936, 0.2419, 0.3395], ["Si", 0.7512, 0.0049, 0.341], ["Si", 0.5009, 0.745, 0.3396], ["Si", 0.7467, 0.4987, 0.3396], ["Si", 0.125, 0.125, 0.2974], ["Si", 0.375, 0.375, 0.2974], ["Si", 0.125, 0.625, 0.2974], ["Si", 0.375, 0.875, 0.2974], ["Si", 0.625, 0.125, 0.2974], ["Si", 0.875, 0.375, 0.2974], ["Si", 0.625, 0.625, 0.2974], ["Si", 0.875, 0.875, 0.2974], ["Si", 0.0, 0.0, 0.2549], ["Si", 0.25, 0.25, 0.2549], ["Si", 0.0, 0.5, 0.2549], ["Si", 0.25, 0.75, 0.2549], ["Si", 0.5, 0.0, 0.2549], ["Si", 0.75, 0.25, 0.2549], ["Si", 0.5, 0.5, 0.2549], ["Si", 0.75, 0.75, 0.2549], ["Si", 0.125, 0.375, 0.2124], ["Si", 0.375, 0.125, 0.2124], ["Si", 0.125, 0.875, 0.2124], ["Si", 0.375, 0.625, 0.2124], ["Si", 0.625, 0.375, 0.2124], ["Si", 0.875, 0.125, 0.2124], ["Si", 0.625, 0.875, 0.2124], ["Si", 0.875, 0.625, 0.2124], ["Si", 0.0, 0.25, 0.1699], ["Si", 0.25, 0.0, 0.1699], ["Si", 0.0, 0.75, 0.1699], ["Si", 0.25, 0.5, 0.1699], ["Si", 0.5, 0.25, 0.1699], ["Si", 0.75, 0.0, 0.1699], ["Si", 0.5, 0.75, 0.1699], ["Si", 0.75, 0.5, 0.1699], ["Si", 0.125, 0.125, 0.1274], ["Si", 0.375, 0.375, 0.1274], ["Si", 0.125, 0.625, 0.1274], ["Si", 0.375, 0.875, 0.1274], ["Si", 0.625, 0.125, 0.1274], ["Si", 0.875, 0.375, 0.1274], ["Si", 0.625, 0.625, 0.1274], ["Si", 0.875, 0.875, 0.1274], ["Si", 0.9937, 0.0093, 0.0841], ["Si", 0.2446, 0.2583, 0.0835], ["Si", 0.0038, 0.4977, 0.0854], ["Si", 0.2504, 0.7546, 0.0813], ["Si", 0.5021, 0.996, 0.0856], ["Si", 0.7422, 0.2601, 0.0866], ["Si", 0.4921, 0.5037, 0.0832], ["Si", 0.7467, 0.7543, 0.0864], ["Si", 0.1248, 0.3863, 0.0367], ["Si", 0.3791, 0.1298, 0.0475], ["Si", 0.1166, 0.8871, 0.0408], ["Si", 0.3815, 0.629, 0.0354], ["Si", 0.6135, 0.3741, 0.0421], ["Si", 0.8732, 0.1518, 0.044], ["Si", 0.6286, 0.8749, 0.0412], ["Si", 0.8861, 0.6388, 0.0503], ["Si", 0.9557, 0.3095, 0.9971], ["Si", 0.2515, 0.0223, 0.005], ["Si", 0.0068, 0.7371, 0.0014], ["Si", 0.2232, 0.5367, 0.9915], ["Si", 0.5139, 0.2226, 0.0002], ["Si", 0.7337, 0.0347, 0.0071], ["Si", 0.5523, 0.7176, 0.9956], ["Si", 0.71, 0.4726, 0.9866], ["Ta", 0.1079, 0.1328, 0.9256], ["Ta", 0.6435, 0.37, 0.73], ["O", 0.3293, 0.5324, 0.6663], ["O", 0.7007, 0.6439, 0.5669], ["O", 0.2162, 0.2604, 0.7864], ["O", 0.5575, 0.024, 0.4613], ["O", 0.2677, 0.972, 0.8147], ["O", 0.3788, 0.2989, 0.6296], ["O", 0.152, 0.2085, 0.8758], ["O", 0.5533, 0.9822, 0.5424], ["Ta", 0.0761, 0.7477, 0.7337], ["Ta", 0.0984, 0.3102, 0.8251], ["O", 0.527, 0.3359, 0.7788], ["O", 0.0071, 0.2536, 0.953], ["O", 0.3139, 0.1588, 0.7044], ["O", 0.4992, 0.1841, 0.8658], ["O", 0.802, 0.8299, 0.8166], ["O", 0.2993, 0.0229, 0.8993], ["O", 0.3778, 0.3706, 0.4416], ["Ta", 0.0146, 0.5745, 0.5161], ["O", 0.4435, 0.1764, 0.5268], ["Ge", 0.6801, 0.3153, 0.6307], ["O", 0.9227, 0.3589, 0.8601], ["O", 0.7407, 0.0763, 0.833], ["O", 0.968, 0.8447, 0.874], ["O", 0.4822, 0.9092, 0.8781], ["Ta", 0.8532, 0.1912, 0.8583], ["O", 0.7329, 0.3312, 0.6811], ["O", 0.8761, 0.5934, 0.8459], ["O", 0.7431, 0.9059, 0.8975], ["Ta", 0.8434, 0.455, 0.8125], ["O", 0.8118, 0.3268, 0.6005], ["O", 0.5009, 0.6397, 0.5238], ["O", 0.9553, 0.6966, 0.6917], ["O", 0.8185, 0.9888, 0.9693], ["O", 0.6712, 0.6205, 0.9906], ["Ta", 0.609, 0.1727, 0.8007], ["O", 0.0498, 0.5322, 0.4604], ["O", 0.4407, 0.6092, 0.7807], ["Ta", 0.2256, 0.5825, 0.885], ["O", 0.9226, 0.6721, 0.7675], ["O", 0.4707, 0.266, 0.9532], ["O", 0.9357, 0.0902, 0.8984], ["O", 0.6983, 0.7805, 0.7215], ["O", 0.5846, 0.4468, 0.6182], ["O", 0.3791, 0.0512, 0.6114], ["O", 0.3258, 0.4257, 0.7388], ["Ta", 0.8544, 0.3005, 0.5442], ["O", 0.6838, 0.2282, 0.4643], ["O", 0.7242, 0.2318, 0.9009], ["O", 0.5058, 0.2677, 0.7034], ["Ta", 0.9624, 0.7389, 0.8284], ["O", 0.5779, 0.4944, 0.4674], ["O", 0.2889, 0.6888, 0.4767], ["O", 0.2542, 0.7536, 0.9135], ["O", 0.9838, 0.1719, 0.8179], ["O", 0.0025, 0.4214, 0.7895], ["Ta", 0.5737, 0.3088, 0.9056], ["Ge", 0.1387, 0.9972, 0.7748], ["O", 0.8543, 0.3947, 0.4327], ["O", 0.6222, 0.1216, 0.9897], ["Ge", 0.5721, 0.8437, 0.6893], ["O", 0.5411, 0.4346, 0.8674], ["O", 0.5523, 0.5072, 0.7145], ["O", 0.3451, 0.8383, 0.5528], ["Ta", 0.5306, 0.5771, 0.8295], ["O", 0.5943, 0.1819, 0.6294], ["O", 0.9179, 0.2308, 0.4843], ["O", 0.0326, 0.0108, 0.4718], ["O", 0.7482, 0.4287, 0.5221], ["O", 0.5018, 0.7675, 0.9504], ["O", 0.3174, 0.5187, 0.5686], ["O", 0.0701, 0.8339, 0.789], ["O", 0.1273, 0.8929, 0.7146], ["O", 0.4245, 0.1444, 0.7914], ["Ta", 0.3946, 0.0389, 0.8463], ["Ta", 0.3829, 0.5905, 0.7234], ["O", 0.8624, 0.6423, 0.5114], ["O", 0.7938, 0.4752, 0.7441], ["Ta", 0.9086, 0.9133, 0.9251], ["Ta", 0.3643, 0.2634, 0.7494], ["O", 0.4533, 0.7432, 0.7032], ["O", 0.143, 0.6646, 0.5398], ["Ta", 0.0903, 0.1395, 0.5056], ["O", 0.9326, 0.7702, 0.9588], ["O", 0.7395, 0.3035, 0.8188], ["Ta", 0.3968, 0.4685, 0.6185], ["O", 0.5184, 0.9954, 0.6861], ["O", 0.2099, 0.1367, 0.9744], ["O", 0.2444, 0.5118, 0.9417], ["O", 0.3762, 0.6032, 0.8628], ["O", 0.1149, 0.6401, 0.9907], ["O", 0.1828, 0.4349, 0.8577], ["O", 0.1099, 0.6645, 0.8509], ["Ta", 0.3715, 0.8665, 0.9246], ["O", 0.6894, 0.7098, 0.4646], ["O", 0.68, 0.5329, 0.8055], ["Ta", 0.4453, 0.1467, 0.6611], ["Ta", 0.3342, 0.6731, 0.5344], ["O", 0.0736, 0.9661, 0.9406], ["Ta", 0.5964, 0.1253, 0.5078], ["Ta", 0.6741, 0.5882, 0.5079], ["O", 0.471, 0.6407, 0.613], ["Ta", 0.3852, 0.0138, 0.5558], ["O", 0.6357, 0.807, 0.64], ["O", 0.9895, 0.4298, 0.5441], ["O", 0.1867, 0.2405, 0.47], ["O", 0.5528, 0.9887, 0.8124], ["O", 0.8561, 0.4246, 0.9883], ["O", 0.7488, 0.5909, 0.6647], ["Ta", 0.6387, 0.6434, 0.6199], ["O", 0.2245, 0.0599, 0.5314], ["O", 0.65, 0.4277, 0.9436], ["O", 0.8681, 0.8651, 0.4401], ["O", 0.5955, 0.7253, 0.8483], ["Ta", 0.6689, 0.8857, 0.846], ["O", 0.3828, 0.8745, 0.4384], ["O", 0.2174, 0.6524, 0.7343], ["O", 0.338, 0.9275, 0.9784], ["Ta", 0.808, 0.6441, 0.7176], ["O", 0.6813, 0.1818, 0.7502], ["O", 0.7318, 0.171, 0.5421], ["O", 0.0048, 0.1903, 0.553]]}, "structure_after_r2scan": {"lattice_angstrom": [[10.88, 0.0, 0.0], [0.0, 10.88, 0.0], [0.0, 0.0, 32.013]], "sites_fractional": [["Si", 0.9804, 0.9606, 0.426], ["Si", 0.2697, 0.2775, 0.4266], ["Si", 0.9787, 0.4786, 0.4185], ["Si", 0.2997, 0.7549, 0.4291], ["Si", 0.487, 0.9751, 0.4202], ["Si", 0.8227, 0.2512, 0.445], ["Si", 0.5012, 0.454, 0.4255], ["Si", 0.765, 0.767, 0.4239], ["Si", 0.1285, 0.373, 0.3809], ["Si", 0.3708, 0.1244, 0.385], ["Si", 0.1337, 0.8566, 0.3874], ["Si", 0.3942, 0.6116, 0.3847], ["Si", 0.6305, 0.3572, 0.3785], ["Si", 0.8806, 0.1228, 0.3873], ["Si", 0.6283, 0.8713, 0.3795], ["Si", 0.8713, 0.626, 0.3812], ["Si", 0.0007, 0.2455, 0.3407], ["Si", 0.2459, 0.9964, 0.3424], ["Si", 0.0023, 0.7484, 0.3405], ["Si", 0.2536, 0.5032, 0.3405], ["Si", 0.4951, 0.2439, 0.3392], ["Si", 0.7524, 0.0051, 0.3409], ["Si", 0.5016, 0.7455, 0.3392], ["Si", 0.7461, 0.4976, 0.3397], ["Si", 0.125, 0.125, 0.2974], ["Si", 0.375, 0.375, 0.2974], ["Si", 0.125, 0.625, 0.2974], ["Si", 0.375, 0.875, 0.2974], ["Si", 0.625, 0.125, 0.2974], ["Si", 0.875, 0.375, 0.2974], ["Si", 0.625, 0.625, 0.2974], ["Si", 0.875, 0.875, 0.2974], ["Si", 0.0, 0.0, 0.2549], ["Si", 0.25, 0.25, 0.2549], ["Si", 0.0, 0.5, 0.2549], ["Si", 0.25, 0.75, 0.2549], ["Si", 0.5, 0.0, 0.2549], ["Si", 0.75, 0.25, 0.2549], ["Si", 0.5, 0.5, 0.2549], ["Si", 0.75, 0.75, 0.2549], ["Si", 0.125, 0.375, 0.2124], ["Si", 0.375, 0.125, 0.2124], ["Si", 0.125, 0.875, 0.2124], ["Si", 0.375, 0.625, 0.2124], ["Si", 0.625, 0.375, 0.2124], ["Si", 0.875, 0.125, 0.2124], ["Si", 0.625, 0.875, 0.2124], ["Si", 0.875, 0.625, 0.2124], ["Si", 0.0, 0.25, 0.1699], ["Si", 0.25, 0.0, 0.1699], ["Si", 0.0, 0.75, 0.1699], ["Si", 0.25, 0.5, 0.1699], ["Si", 0.5, 0.25, 0.1699], ["Si", 0.75, 0.0, 0.1699], ["Si", 0.5, 0.75, 0.1699], ["Si", 0.75, 0.5, 0.1699], ["Si", 0.125, 0.125, 0.1274], ["Si", 0.375, 0.375, 0.1274], ["Si", 0.125, 0.625, 0.1274], ["Si", 0.375, 0.875, 0.1274], ["Si", 0.625, 0.125, 0.1274], ["Si", 0.875, 0.375, 0.1274], ["Si", 0.625, 0.625, 0.1274], ["Si", 0.875, 0.875, 0.1274], ["Si", 0.9953, 0.0074, 0.084], ["Si", 0.2454, 0.2557, 0.0834], ["Si", 0.0042, 0.4974, 0.0857], ["Si", 0.2504, 0.7537, 0.0812], ["Si", 0.5023, 0.9951, 0.0854], ["Si", 0.7427, 0.258, 0.0865], ["Si", 0.4923, 0.5025, 0.0832], ["Si", 0.7485, 0.7526, 0.0864], ["Si", 0.1236, 0.3832, 0.037], ["Si", 0.3759, 0.1245, 0.0464], ["Si", 0.1155, 0.883, 0.04], ["Si", 0.3803, 0.6273, 0.0351], ["Si", 0.6107, 0.3694, 0.0424], ["Si", 0.8718, 0.1465, 0.0438], ["Si", 0.6283, 0.871, 0.0413], ["Si", 0.8801, 0.63, 0.0495], ["Si", 0.9521, 0.306, 0.9991], ["Si", 0.2518, 0.0132, 0.0035], ["Si", 0.006, 0.7289, 0.0027], ["Si", 0.2225, 0.5325, 0.9924], ["Si", 0.5123, 0.2175, 0.0001], ["Si", 0.7317, 0.0303, 0.007], ["Si", 0.552, 0.7136, 0.9959], ["Si", 0.7071, 0.4665, 0.9875], ["Ta", 0.0959, 0.13, 0.9269], ["Ta", 0.6463, 0.3734, 0.7342], ["O", 0.3349, 0.5266, 0.6646], ["O", 0.7049, 0.6448, 0.5654], ["O", 0.2199, 0.2554, 0.7872], ["O", 0.5625, 0.0235, 0.4605], ["O", 0.2808, 0.9515, 0.8119], ["O", 0.391, 0.2947, 0.6291], ["O", 0.1472, 0.1954, 0.8763], ["O", 0.5564, 0.9788, 0.5417], ["Ta", 0.0818, 0.7462, 0.7341], ["Ta", 0.0992, 0.301, 0.8254], ["O", 0.5207, 0.3243, 0.7795], ["O", 0.9992, 0.2511, 0.9538], ["O", 0.3186, 0.1532, 0.7026], ["O", 0.5045, 0.1726, 0.863], ["O", 0.8091, 0.8258, 0.8146], ["O", 0.3124, 0.0084, 0.896], ["O", 0.3818, 0.3703, 0.441], ["Ta", 0.0199, 0.5711, 0.5151], ["O", 0.4484, 0.174, 0.527], ["Ge", 0.6909, 0.3141, 0.6337], ["O", 0.9187, 0.3538, 0.8596], ["O", 0.7394, 0.0673, 0.8335], ["O", 0.9681, 0.8351, 0.8741], ["O", 0.4909, 0.8905, 0.8749], ["Ta", 0.8515, 0.1842, 0.8582], ["O", 0.7356, 0.3354, 0.6846], ["O", 0.8593, 0.5885, 0.8409], ["O", 0.7438, 0.8898, 0.8956], ["Ta", 0.8428, 0.4444, 0.8103], ["O", 0.8198, 0.3221, 0.6019], ["O", 0.5052, 0.6361, 0.5226], ["O", 0.9646, 0.7026, 0.6907], ["O", 0.8118, 0.9828, 0.9678], ["O", 0.6671, 0.6144, 0.9889], ["Ta", 0.6083, 0.1606, 0.7997], ["O", 0.0571, 0.5297, 0.4594], ["O", 0.4399, 0.6033, 0.7789], ["Ta", 0.2284, 0.5699, 0.8861], ["O", 0.9318, 0.6715, 0.7657], ["O", 0.4678, 0.2572, 0.9524], ["O", 0.9297, 0.0807, 0.8983], ["O", 0.7034, 0.7743, 0.7206], ["O", 0.5943, 0.4429, 0.6181], ["O", 0.388, 0.0491, 0.6116], ["O", 0.3273, 0.4191, 0.7374], ["Ta", 0.8594, 0.2957, 0.5448], ["O", 0.6875, 0.2277, 0.4651], ["O", 0.7241, 0.2256, 0.9007], ["O", 0.5102, 0.2642, 0.7051], ["Ta", 0.9646, 0.7299, 0.8289], ["O", 0.5843, 0.4919, 0.4656], ["O", 0.2932, 0.6903, 0.4757], ["O", 0.262, 0.7409, 0.9114], ["O", 0.9821, 0.1659, 0.8181], ["O", 0.0035, 0.4112, 0.7892], ["Ta", 0.574, 0.3014, 0.906], ["Ge", 0.1427, 0.9865, 0.778], ["O", 0.8601, 0.3943, 0.4332], ["O", 0.6211, 0.1176, 0.9889], ["Ge", 0.5773, 0.8376, 0.6888], ["O", 0.5486, 0.4256, 0.8663], ["O", 0.5546, 0.5021, 0.7138], ["O", 0.3498, 0.8351, 0.5523], ["Ta", 0.5302, 0.5629, 0.8268], ["O", 0.6066, 0.1795, 0.6319], ["O", 0.9209, 0.2289, 0.4842], ["O", 0.0385, 0.0086, 0.4711], ["O", 0.7511, 0.4249, 0.5231], ["O", 0.5079, 0.7621, 0.9497], ["O", 0.3273, 0.5136, 0.5671], ["O", 0.0812, 0.8181, 0.7921], ["O", 0.1345, 0.8987, 0.7208], ["O", 0.4257, 0.129, 0.7886], ["Ta", 0.4035, 0.023, 0.844], ["Ta", 0.3843, 0.5833, 0.7213], ["O", 0.8668, 0.6362, 0.5095], ["O", 0.8092, 0.4754, 0.7419], ["Ta", 0.9056, 0.9034, 0.9259], ["Ta", 0.3658, 0.2557, 0.7485], ["O", 0.4584, 0.736, 0.7019], ["O", 0.1501, 0.6582, 0.5393], ["Ta", 0.0951, 0.1377, 0.5049], ["O", 0.9304, 0.7635, 0.9599], ["O", 0.7422, 0.2914, 0.8169], ["Ta", 0.4059, 0.4636, 0.6169], ["O", 0.5252, 0.9898, 0.6862], ["O", 0.2083, 0.1267, 0.9725], ["O", 0.2486, 0.5018, 0.9424], ["O", 0.3752, 0.5859, 0.8592], ["O", 0.1145, 0.6359, 0.9879], ["O", 0.1832, 0.4214, 0.859], ["O", 0.0996, 0.6437, 0.8548], ["Ta", 0.3776, 0.8561, 0.9231], ["O", 0.6929, 0.7099, 0.4642], ["O", 0.6668, 0.4992, 0.795], ["Ta", 0.455, 0.1437, 0.6615], ["Ta", 0.3378, 0.6711, 0.5332], ["O", 0.0695, 0.9604, 0.9404], ["Ta", 0.6007, 0.1226, 0.5077], ["Ta", 0.678, 0.5847, 0.5063], ["O", 0.4792, 0.6355, 0.613], ["Ta", 0.3895, 0.0113, 0.5559], ["O", 0.6415, 0.802, 0.6396], ["O", 0.9931, 0.4261, 0.5424], ["O", 0.1906, 0.2393, 0.4692], ["O", 0.5591, 0.9748, 0.8087], ["O", 0.8533, 0.4183, 0.9878], ["O", 0.76, 0.5874, 0.663], ["Ta", 0.647, 0.6393, 0.6186], ["O", 0.2295, 0.058, 0.531], ["O", 0.6485, 0.4186, 0.9438], ["O", 0.8695, 0.8666, 0.4397], ["O", 0.6079, 0.7056, 0.843], ["Ta", 0.6725, 0.8737, 0.8439], ["O", 0.3846, 0.8764, 0.4378], ["O", 0.2207, 0.6486, 0.7315], ["O", 0.3376, 0.9197, 0.9759], ["Ta", 0.8176, 0.6418, 0.7156], ["O", 0.6817, 0.1766, 0.7498], ["O", 0.7376, 0.1666, 0.5423], ["O", 0.009, 0.1872, 0.5527]]}, "definitions": "The barrier for holes is the channel's valence edge less the insulator's, and that for electrons is the insulator's conduction edge less the channel's. By our own rule, the glass's valence edge passes over one filled level for every 20 anions, which in oxides usually puts it 0.2 to 0.7 eV under the highest, and with nitrogen can put it further. Its conduction edge passes over up to as many empty levels that are spread over fewer than ten atoms.", "notes_on_the_results": {"why_null": "Most of this design's stacks have no gap, so charge can cross their interfaces and pin the line-up. The mean barriers are left null, as are those of each stack with no gap."}, "run_times": ["r²SCAN and HSE06 on the channel's crystal in our DFT code (8 atoms): 26 s on 16 vCPUs (Intel Xeon).", "melt, quench and vibrations of the glass with PET-MAD, 6 runs (100 atoms): 2,168 to 2,248 s each on 4 vCPUs (AMD EPYC).", "r²SCAN relaxation of the glass in our DFT code, 6 runs (100 atoms): 132 to 803 s each on 16 vCPUs (AMD EPYC, Intel Xeon).", "levels of the glass in our DFT code, once with HSE06 and twice with dielectric-dependent PBE0, 6 runs (100 atoms): 270 to 568 s each on 16 vCPUs (AMD EPYC, Intel Xeon).", "melt and quench of the insulator on the channel with PET-MAD, 10 runs (211 atoms): 641 to 1,062 s each on 16 vCPUs (AMD EPYC, Intel Xeon).", "r²SCAN relaxation of the stack in our DFT code, 10 runs (211 atoms): 128 to 222 s each on 16 vCPUs (AMD EPYC, Intel Xeon)."]}